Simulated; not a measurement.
{"formula": "In2TiO5", "space_group": "Cmcm", "property": "lattice thermal conductivity", "of": {"temperature_K": 300}, "method": {"name": "the phonons' Boltzmann equation with three-phonon, four-phonon and isotope scattering, and wave-like tunnelling between branches, on forces from r²SCAN", "program": "The DFT code, phono3py 4.13 and FourPhonon 1.3, with our own scripts for the force constants", "known_error": "In our test of r²SCAN near 300 K on 7 crystals with such strongly damped phonons, it was typically a factor of 1.4 from the measured value, and mostly too low."}, "notes": ["The crystal is taken as perfectly ordered, and any mixing of its elements on one kind of site, as in a solid solution, would usually lower the conductivity, and greatly if their masses differ widely.", "The conductivity is a mean over directions, for the perfect lattice as it is at 0 K, whether or not that survives to this temperature.", "The force constants were fitted to the forces in 86 randomly displaced supercells, with Born charges found by perturbation theory with r²SCAN.", "The strongest bonds set the cubic forces' share, which says little of a loosely held atom.", "The carriers' medians are weighted by the heat that each mode carries, and that of the free path needn't be the product of the other two. These medians follow whichever modes still carry the heat, so more scattering can raise them.", "Branches are counted from the lowest at each wavevector.", "The phonons' mesh has 550 wavevectors, and a listed mode's share of the heat is that of all its equivalent wavevectors together. The modes nearest Γ also stand for the longer waves that the mesh misses, so their shares, and those of the lowest frequencies, depend on the mesh.", "Tunnelling between branches is in the conductivity, and is left out of the shares of the heat and of the medians.", "An element's sites are numbered in the order in which the structure lists them.", "Wavevectors q are in the reciprocal axes of the conventional cell. After ≡ comes the shortest equivalent one.", "The remaining notes are on the crystal's structure and ground state.", "In a wide-gap oxide of Ti, V, Nb, Ta, Mo or W, the gap in r²SCAN is typically 0 to 15% below the measured edge of absorption, by our tests."], "caution": "Some of these results are doubtful; see the notes after them.", "structure": {"cell": {"a": 3.903, "b": 10.607, "c": 10.314}, "sites": [["In", "8f", 0, 0.1411, 0.0684], ["Ti", "4c", 0, 0.829, 0.25], ["O", "4c", 0, 0.2719, 0.25], ["O", "8f", 0, 0.05, 0.6221], ["O", "8f", 0, 0.2974, 0.5892]], "relaxed_in": "r²SCAN", "starting_structure": "a calculated one from the Open Quantum Materials Database"}, "values": {"conductivity_W_per_m_K": 5.5, "conductivity_by_axis_W_per_m_K": {"a": 5.0, "b": 4.5, "c": 7.0}, "isotopically_pure_conductivity_W_per_m_K": 5.5, "conductivity_in_100_nm_grains_W_per_m_K": 3.5, "conductivity_by_axis_within_one_100_nm_grain_W_per_m_K": {"a": 3.8, "b": 2.6, "c": 4.0}, "frequency_below_which_heat_is_carried_in_100_nm_grains_cm-1": {"50%": 79, "90%": 253}, "percent_of_heat_by_the_lowest_three_branches_in_100_nm_grains": 55, "lattice_thermal_diffusivity_mm2_per_s": 2.3, "isochoric_heat_capacity_MJ_per_m3_K": 2.42, "heat_carriers": {"median_free_path_nm": 50, "median_speed_km_per_s": 3.2, "median_lifetime_ps": 11, "percent_of_heat_capacity_that_carries_half_the_heat": 0.46}, "frequency_below_which_heat_is_carried_cm-1": {"50%": 54, "90%": 193}, "percent_of_heat_by_frequency_cm-1": {"0 to 50": 46, "50 to 100": 31, "100 to 150": 8, "150 to 200": 5, "200 to 250": 3, "250 to 300": 1, "over 300": 5}, "percent_of_heat_by_branch": {"1": 26, "2": 28, "3": 18, "4": 4, "5": 5, "6": 1, "7 to 48": 19}, "modes_that_carry_the_most_heat": [{"branch": 2, "at": "q = (0, 0, 1/5)", "equivalent_wavevectors": 2, "frequency_cm-1": 23, "speed_km_per_s": 3.5, "lifetime_ps": 230, "percent_of_heat": 6.8}, {"branch": 1, "at": "q = (0, 1/5, 1/5)", "equivalent_wavevectors": 4, "frequency_cm-1": 27, "speed_km_per_s": 3.2, "lifetime_ps": 130, "percent_of_heat": 5.3}, {"branch": 3, "at": "q = (0, 1/5, 0)", "equivalent_wavevectors": 2, "frequency_cm-1": 45, "speed_km_per_s": 7.0, "lifetime_ps": 32, "percent_of_heat": 3.7}, {"branch": 2, "at": "q = (0, 1/5, 1/5)", "equivalent_wavevectors": 4, "frequency_cm-1": 35, "speed_km_per_s": 3.7, "lifetime_ps": 52, "percent_of_heat": 3.0}, {"branch": 1, "at": "q = (0, 1/5, 0)", "equivalent_wavevectors": 2, "frequency_cm-1": 14, "speed_km_per_s": 2.1, "lifetime_ps": 280, "percent_of_heat": 2.9}, {"branch": 2, "at": "q = (1/11, 1/5, 1/5)", "equivalent_wavevectors": 8, "frequency_cm-1": 41, "speed_km_per_s": 3.4, "lifetime_ps": 30, "percent_of_heat": 2.8}, {"branch": 1, "at": "q = (1/11, 0, 0)", "equivalent_wavevectors": 2, "frequency_cm-1": 17, "speed_km_per_s": 2.4, "lifetime_ps": 120, "percent_of_heat": 2.1}, {"branch": 2, "at": "q = (1/11, 0, 0)", "equivalent_wavevectors": 2, "frequency_cm-1": 27, "speed_km_per_s": 3.2, "lifetime_ps": 64, "percent_of_heat": 2.0}], "heat_capacity_weighted_anharmonic_linewidth_percent_of_frequency": 4.0, "cubic_forces_at_classical_thermal_displacements_percent_of_harmonic": 15, "four_phonon_percent_of_heat_carrying_phonons_scattering": 8, "tunnelling_percent_of_conductivity": 9}, "ground_state": {"method": "r²SCAN", "program": "dft", "energy_above_hull_meV_per_atom": 66, "magnetic_order": "none"}, "notes_on_the_results": {"notes": ["The conductivity would be 9% higher without four-phonon scattering, and unchanged in the relaxation-time approximation.", "Our own correction for the longest sound waves, which phono3py's mesh samples poorly, gives 15% of the conductivity.", "The grains' walls are taken to scatter every phonon. The conductivity in grains includes 0.49 W/(m K) of tunnelling, which was calculated again with the walls' scattering added to the modes' widths. The values by axis within one grain include tunnelling.", "Tunnelling isn't calculated again for the mean values without four-phonon scattering and with one isotope of each element, but is held at 0.49 W/(m K).", "By the fitted force constants, the lowest optical mode at Γ is 90 cm⁻¹, moving the atoms mostly along b, with 74% of its kinetic energy on In and 26% on O (15% on O3 and 10% on O2); and the lowest mode of the waves that double the cell, at the zone-boundary point q = (1, 0, 0) ≡ (0, 1, 0), is 45 cm⁻¹, moving the atoms mostly along a, with 70% of its kinetic energy on In, 17% on O and 14% on Ti. A mode can be low because its atoms are heavy, so these shares needn't show which atom is held most loosely.", "At 300 K its phonons are strongly damped. Heat then also shifts their frequencies, which is left out, and can change the value by a third or more.", "A separate calculation of its harmonic spectrum, by frozen waves, found no imaginary mode at its own wavevectors.", "The remaining notes are on the crystal's structure and ground state.", "Another structure of this formula, one from the Materials Project in space group Pnma, lies 65 meV per atom below the crystal."]}, "run_times": {"this_property": ["Drawing of randomly displaced supercells: 2 s on 4 vCPUs (AMD EPYC).", "r²SCAN single point, 16 runs: from 17 s to 24 s (both of those: 80 atoms, 2 k-points) on 4 vCPUs (AMD EPYC), summing to 5.3 min.", "r²SCAN single point, 74 runs: from 7 s (48 atoms, 12 k-points) to 24 s (80 atoms, 2×2×2 k-mesh) on 16 vCPUs (AMD EPYC), summing to 15 min.", "r²SCAN DFPT permittivity and Born charges with their ground state (16 atoms, 48 k-points, further k-points of its own for the field's response): 13 s on 16 vCPUs (AMD EPYC).", "phono3py and FourPhonon, phonon Boltzmann transport with three-phonon scattering and randomly sampled four-phonon processes, after a fit of force constants to given forces (16 atoms, 550 three-phonon q-points): 9.9 min on 16 vCPUs (Intel Xeon).", "Together these used 7.2 vCPU-hours."]}}